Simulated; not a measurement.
{"formula": "CrNi2Pd", "space_group": "P4/mmm", "property": "electric field gradients and quadrupole couplings", "method": {"name": "r²SCAN", "program": "our DFT code", "known_error": "In our tests on 74 crystals, none a known magnet or with a U, 83 quadrupole couplings lay typically 10% from the measured ones, but small ones can be far off, and in four salts with nearly degenerate d orbitals Fe's Mössbauer splittings were mostly 1.6 to 3 times too large."}, "notes": ["The gradients are for atoms at rest. Vzz is the tensor's principal value of largest size. A coupling is the size of eQVzz/h, for the isotope's tabulated quadrupole moment Q (Stone, IAEA, INDC(NDS)-0833, 2021).", "The gradient at Pd is what is left of large parts that cancel. In our repeats of gradients over 0.3 × 10²¹ V/m² that passed our other checks, our DFT code's and VASP's sizes differed by over a quarter at 3 of 36 sites of Pd and 12 of 55 of Pt.", "The gradient at Ni is less sure than the known error says. In our repeats of gradients over 0.3 × 10²¹ V/m² that passed our other checks, our DFT code's and VASP's sizes differed by over a quarter at 17 of 48 sites of Ni and 12 of 44 of Ir, against 4% of all others.", "The gradients are those of the magnetic state, whose order, uneven filling of the orbitals or slight distortion can give a site a gradient or an asymmetry that the structure's symmetry forbids. Where it makes a site's atoms differ, the largest is given. An NQR line leaves out the hyperfine field of that order, which would split it.", "The remaining notes are on the crystal's structure and ground state.", "r²SCAN puts the magnetic metals Cr, Fe and Co too low in energy beside many of their compounds, so one that has been made can seem unstable, most of all where that element is among its competing phases.", "r²SCAN can give a metal moments that are too large, or that the real one lacks, and can choose the wrong order."], "caution": "Some of these results are doubtful; see the notes after them.", "values": {"sites": {"Cr": {"Vzz_1e21_V_per_m2": -0.37, "asymmetry": 0.0, "Vzz_axis": "along c", "isotope": "53Cr", "quadrupole_coupling_size_MHz": 1.34, "highest_NQR_line_MHz": 0.669}, "Ni": {"Vzz_1e21_V_per_m2": -0.68, "asymmetry": 0.58, "isotope": "61Ni", "quadrupole_coupling_size_MHz": 2.68, "highest_NQR_line_MHz": 1.41}, "Pd": {"Vzz_1e21_V_per_m2": 1.27, "asymmetry": 0.0, "isotope": "105Pd", "quadrupole_coupling_size_MHz": 20.3, "highest_NQR_line_MHz": 6.1}}}, "structure": {"cell": {"a": 2.595, "c": 7.298}, "sites": [["Cr", "1a", 0, 0, 0], ["Ni", "2h", 0.5, 0.5, 0.2411], ["Pd", "1b", 0, 0, 0.5]], "relaxed_in": "r²SCAN", "starting_structure": "a calculated one from the Alexandria database"}, "ground_state": {"method": "r²SCAN", "program": "our DFT code", "energy_above_hull_meV_per_atom": 98, "magnetic_order": "ferrimagnetic"}, "notes_on_the_results": {"notes": ["By Löwdin's projections, Cr's d orbitals hold 5.11 electrons, and dxy + dx²−y² − (dxz + dyz)/2 − dz² is +0.07, with z along the axis of Vzz. These counts move charge from anions to cations, so they compare only between sites with like neighbours, and to about 0.03 electron. A positive imbalance makes Vzz more positive, but uneven p orbitals, which aren't counted, often outweigh it.", "At Ni and Pd, a coarser mesh of k-points may change the gradient by up to a quarter, or by 0.04 × 10²¹ V/m² where it is small."]}, "run_times": {"this_property": ["Our DFT code, r²SCAN single point with electric field gradients, 2 runs (8 atoms, spin-polarised): 56 s (1,728 k-points) and 1.8 min (4,096 k-points) on 16 vCPUs (Intel Xeon).", "Our DFT code, r²SCAN single point (8 atoms, 1,125 k-points, spin-polarised): 3.2 min on 4 vCPUs (Intel Xeon).", "Together these used 57 vCPU-minutes."]}}